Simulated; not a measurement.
{"material": "amorphous Zn₁₆Te₈₄ oxide", "family": "optical oxide films and glasses", "design": {"base": "Te", "second": "Zn", "second_percent": 16, "third": null, "third_percent": 0, "fourth": null, "fourth_percent": 0}, "nominal_atomic_percent": {"O": 64.79, "Te": 29.58, "Zn": 5.63}, "method": "One cell of this glass, which learned potentials quenched from the melt and DFT then relaxed. One cell's values scatter about the glass's. Springs kept the hot anions from pairing. So fast a quench leaves more disorder than a real glass has, and the composition may really crystallise or unmix. VASP then calculated the cells in r²SCAN+rVV10 at one k-point, without spin. A cell counts as relaxed if no force is over 0.15 eV/Å. A learned potential proposes how the ions follow a strain or a field, and directions in which it slides are pinned. That can leave one cell's modulus a fifth too high. The moduli are Voigt's averages, an upper bound. Neighbours are counted within 1.32 times the cation's usual distance to its three nearest anions, and their means are over the cations. The mean bond length averages each kind of bond's median. The formation energy is from the elements' crystals and molecules, whose runs had their own cutoff and k-meshes, with no correction. The electrons' responses are plain r²SCAN's. The spectrum is of independent electrons on a finer mesh, with the empty bands raised by HSE06's shift. Tauc's line is fitted where α is 30,000 to 200,000 per cm, and no gap is given where it ends well below the cells' lowest transitions. The index is at 633 nm, from ε∞ in a finite field, with that spectrum's dispersion.", "check_against_measurements": {"summary": "Against measurements on dense films and bulk glasses of oxides and oxynitrides, this method's mean error, and its root-mean-square error in a change, were: density 1% low and 5% (45 cases); Young's modulus 18% low and 21% (29 cases); index 1% high and 3% (34 cases); dielectric constant κ 3% low and 37% (76 cases); Tauc gap 13% low and 23% (31 cases, and 1 with no value). Over amorphous materials of all sorts, they were 1% high and 2% for 50 bond lengths, and 1% high and 13% for 53 coordination numbers. No formation energy or thermal conductivity was compared.", "properties": {"density": {"bar": "met", "least_change_taken_as_resolved": "12%"}, "Young's modulus": {"bar": "missed, with an error in a change of 21% (23% among films), against a bar of 11% and 64% for predicting no change", "least_change_taken_as_resolved": "26%"}, "refractive index": {"bar": "missed, with an error in a change of 4.1% among films, against a bar of 3.5% and 19% for predicting no change", "least_change_taken_as_resolved": "7%"}, "dielectric constant κ": {"bar": "missed, with an error in a change of 37% (45% among films), against a bar of 15% and 90% for predicting no change", "least_change_taken_as_resolved": "57%"}, "Tauc gap": {"bar": "missed, with an error in a change of 23%, against a bar of 9% and 39% for predicting no change", "least_change_taken_as_resolved": "26%"}, "mean bond length": {"bar": "missed, with an error in a change of 2.7% among films, against a bar of 2% and 22% for predicting no change", "least_change_taken_as_resolved": "4%"}, "mean coordination number": {"bar": "missed, with an error in a change of 13% (15% among films), against a bar of 10% and 69% for predicting no change", "least_change_taken_as_resolved": "17%"}}}, "atoms_in_the_cell": {"O": 64, "Te": 29, "Zn": 6}, "density_g_per_cm3": 5.459, "youngs_modulus_gpa": 33.393, "mean_coordination": 4.086, "mean_bond_length_angstrom": 1.968, "formation_energy_ev_per_atom": -1.147, "bulk_modulus_gpa": 36.249, "shear_modulus_gpa": 12.4, "failures": [], "structure_from_the_learned_potential": {"cubic_cell_side_angstrom": 11.505, "positions_angstrom": {"O": [[6.679, 7.311, 6.315], [7.533, 7.087, 9.579], [5.733, 8.583, 8.576], [8.233, 11.274, 4.541], [0.977, 2.603, 6.102], [0.812, 4.875, 8.133], [1.873, 3.763, 3.654], [0.23, 3.494, 11.207], [0.056, 1.097, 1.199], [6.207, 4.094, 1.323], [3.774, 3.757, 10.418], [11.219, 7.956, 4.765], [7.19, 2.187, 10.703], [10.1, 5.802, 9.289], [9.393, 7.764, 6.892], [9.516, 7.981, 10.859], [4.857, 1.565, 0.679], [2.586, 11.423, 1.524], [1.672, 9.14, 2.921], [11.191, 1.234, 9.982], [7.552, 1.586, 1.907], [0.735, 7.339, 7.682], [10.827, 10.069, 2.959], [11.48, 9.876, 6.719], [6.654, 11.261, 9.281], [5.95, 8.304, 2.555], [8.882, 2.381, 4.021], [8.802, 1.248, 8.131], [7.646, 5.172, 7.701], [10.907, 4.055, 2.314], [5.382, 4.913, 5.993], [0.302, 9.093, 0.628], [6.774, 2.652, 7.532], [2.474, 8.508, 6.056], [0.335, 5.204, 5.39], [9.828, 3.653, 7.307], [4.408, 10.434, 7.037], [6.217, 2.938, 3.879], [8.272, 10.103, 7.377], [7.621, 6.872, 0.843], [9.125, 0.326, 11.476], [5.761, 9.612, 11.268], [11.485, 9.504, 9.409], [6.574, 4.631, 10.064], [5.002, 6.688, 10.711], [1.886, 0.091, 5.889], [3.353, 7.463, 1.155], [6.725, 5.559, 3.458], [2.528, 1.309, 10.684], [3.739, 7.514, 3.76], [4.082, 10.129, 4.287], [3.343, 4.195, 7.694], [3.963, 4.94, 2.595], [3.156, 8.863, 10.248], [1.597, 0.131, 8.503], [4.031, 1.835, 8.266], [7.753, 10.107, 2.027], [4.763, 1.622, 5.713], [1.337, 6.314, 2.818], [3.707, 1.745, 3.228], [3.212, 6.73, 8.639], [10.99, 0.708, 4.658], [10.946, 6.187, 0.566], [8.55, 8.266, 4.058]], "Te": [[0.288, 0.819, 6.476], [0.175, 3.567, 4.518], [7.116, 5.577, 5.79], [1.143, 11.479, 10.306], [5.315, 1.2, 3.987], [2.737, 5.641, 3.882], [0.619, 4.794, 1.105], [2.707, 2.877, 9.157], [4.992, 9.971, 9.609], [10.547, 5.539, 7.474], [3.095, 1.725, 1.287], [5.943, 6.069, 9.035], [2.278, 5.817, 7.276], [8.742, 6.165, 10.93], [7.673, 3.387, 2.698], [7.309, 0.211, 7.516], [4.31, 8.995, 5.806], [1.404, 9.133, 7.71], [10.389, 2.015, 0.066], [11.422, 8.24, 2.822], [9.876, 9.062, 5.642], [7.118, 9.443, 3.679], [5.662, 5.88, 1.945], [8.279, 3.227, 8.498], [9.479, 0.617, 3.442], [3.125, 7.051, 10.755], [11.442, 8.015, 10.65], [7.255, 0.588, 0.156], [3.624, 8.937, 2.468]], "Zn": [[7.648, 8.309, 7.808], [3.439, 0.595, 6.866], [7.027, 8.683, 0.799], [4.999, 3.236, 6.909], [0.786, 10.903, 1.988], [5.545, 3.223, 11.095]]}}, "structure_relaxed_by_dft": {"cubic_cell_side_angstrom": 11.589, "positions_angstrom": {"O": [[6.73, 7.33, 6.366], [7.583, 7.121, 9.626], [5.775, 8.667, 8.633], [8.301, 11.329, 4.619], [0.946, 2.615, 6.093], [0.818, 4.915, 8.195], [1.896, 3.825, 3.661], [0.257, 3.511, 11.342], [0.036, 1.122, 1.246], [6.221, 4.103, 1.377], [3.808, 3.774, 10.478], [11.294, 8.022, 4.773], [7.229, 2.198, 10.782], [10.161, 5.81, 9.337], [9.464, 7.807, 6.913], [9.627, 8.04, 10.849], [4.865, 1.57, 0.652], [2.588, 11.534, 1.515], [1.699, 9.2, 2.906], [11.299, 1.25, 10.098], [7.583, 1.622, 1.902], [0.767, 7.396, 7.745], [10.933, 10.129, 2.975], [11.563, 9.909, 6.751], [6.734, 11.312, 9.359], [5.996, 8.355, 2.591], [8.934, 2.356, 4.032], [8.839, 1.259, 8.186], [7.697, 5.187, 7.744], [11.036, 4.148, 2.344], [5.409, 4.963, 6.093], [0.283, 9.137, 0.614], [6.847, 2.686, 7.49], [2.494, 8.584, 6.112], [0.358, 5.215, 5.415], [9.897, 3.672, 7.379], [4.408, 10.526, 7.077], [6.253, 2.908, 3.923], [8.344, 10.166, 7.457], [7.721, 6.982, 0.808], [9.188, 0.353, 11.569], [5.799, 9.675, 11.336], [0.03, 9.555, 9.472], [6.599, 4.662, 10.136], [5.045, 6.728, 10.784], [1.875, 0.121, 5.923], [3.426, 7.553, 1.154], [6.701, 5.59, 3.517], [2.542, 1.326, 10.762], [3.752, 7.571, 3.779], [4.1, 10.174, 4.341], [3.341, 4.227, 7.767], [3.983, 5.016, 2.609], [3.234, 8.914, 10.297], [1.605, 0.158, 8.565], [4.046, 1.865, 8.328], [7.787, 10.176, 2.097], [4.712, 1.664, 5.74], [1.372, 6.382, 2.858], [3.761, 1.753, 3.205], [3.213, 6.731, 8.731], [11.051, 0.7, 4.69], [11.049, 6.233, 0.526], [8.621, 8.326, 4.096]], "Te": [[0.278, 0.852, 6.479], [0.193, 3.618, 4.495], [7.143, 5.593, 5.856], [1.178, 11.581, 10.362], [5.31, 1.203, 4.051], [2.755, 5.696, 3.916], [0.638, 4.863, 1.099], [2.737, 2.917, 9.217], [5.05, 10.04, 9.68], [10.626, 5.54, 7.551], [3.115, 1.736, 1.265], [5.99, 6.104, 9.13], [2.286, 5.862, 7.351], [8.809, 6.272, 11.004], [7.7, 3.362, 2.75], [7.379, 0.173, 7.599], [4.318, 9.078, 5.876], [1.398, 9.193, 7.749], [10.495, 2.031, 0.081], [11.536, 8.317, 2.842], [9.961, 9.101, 5.679], [7.167, 9.47, 3.725], [5.682, 5.88, 1.988], [8.311, 3.247, 8.511], [9.521, 0.58, 3.503], [3.18, 7.124, 10.851], [11.555, 8.073, 10.709], [7.329, 0.613, 0.148], [3.665, 8.991, 2.507]], "Zn": [[7.701, 8.353, 7.836], [3.425, 0.605, 6.944], [7.047, 8.771, 0.831], [5.022, 3.254, 6.964], [0.796, 11.003, 2.003], [5.585, 3.243, 11.183]]}}, "run_times": ["melt and quench on the learned potential PET-MAD-S 1.6 (with VASP's single points, to correct its pressure), 6 runs (99 to 102 atoms): 4,516 to 4,943 s each on 4 vCPUs (Intel Xeon).", "r²SCAN+rVV10 relaxation in VASP, 6 runs (99 to 102 atoms): 1,052 to 3,994 s each on 16 vCPUs (AMD EPYC, Intel Xeon).", "r²SCAN response to a field in VASP, 4 runs (99 to 102 atoms): 957 to 2,311 s each on 16 vCPUs (AMD EPYC).", "r²SCAN+rVV10 force constants in VASP, 4 runs (99 to 102 atoms): 1,146 to 1,931 s each on 16 vCPUs (AMD EPYC, Intel Xeon).", "r²SCAN+rVV10 elastic constants in VASP, 6 runs (99 to 102 atoms): 1,947 to 3,369 s each on 16 vCPUs (AMD EPYC, Intel Xeon).", "HSE06 levels in VASP, 4 runs (99 to 102 atoms): 275 to 379 s each on 16 vCPUs (AMD EPYC, Intel Xeon).", "r²SCAN optical spectrum in VASP, 4 runs (99 to 102 atoms): 675 to 1,034 s each on 16 vCPUs (AMD EPYC, Intel Xeon)."]}